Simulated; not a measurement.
{"material": "LaGaO₃/PbZr₀.₅Ge₀.₅O₃ on PbZr₀.₅Ge₀.₅O₃(001)", "family": "junctions of perovskite oxides", "design": {"substrate": "PbZr0.5Ge0.5O3", "face": "001", "first": "LaGaO3", "second": "PbZr0.5Ge0.5O3"}, "junction": "LaGaO₃/PbZr₀.₅Ge₀.₅O₃ on PbZr₀.₅Ge₀.₅O₃(001)", "structure": "perovskite", "substrate": "PbZr₀.₅Ge₀.₅O₃", "face": "(001)", "method": {"program": "dft", "version": "0.2.0 for most permittivities and relaxations of superlattices", "settings": "PAW at 520 eV. Each layer is relaxed in r²SCAN as a strained bulk crystal. Its band edges are those of a dielectric-dependent hybrid, which is PBE0 with its share of exact exchange set once to the inverse of the layer's electronic permittivity in r²SCAN. r²SCAN adds the shifts from a finer k-mesh and from spin–orbit coupling. The potentials at the atoms of an r²SCAN superlattice line up the two layers, whose middles are held while the interfaces relax, and the barriers are the mean of its two interfaces'."}, "check_against_measurements": {"summary": "The barrier for holes was compared with five measured junctions (Schafranek et al., 2011; Treske et al., 2015; Baniecki et al., 2017; Kim et al., 2019; Hoffmann et al., 2026), which are too few for a verdict. Two of the five are photoemission values that their authors think 0.3 and 0.4 eV too small, and two more junctions were left out since laboratories disagree. Its mean error was 0.58 eV in a value, more than the measured values' mean size of 0.34 eV, and 0.43 eV in a change between two junctions, which beats predicting no change (0.73 eV) only through one of the five. Two barriers calculated as 1.1 eV were measured as 0.16 and 0.30 eV, and one calculated as −0.54 eV as 0.15 eV. HSE06, which hadn't been chosen beforehand, did better on the same five, with 0.37 eV in a value and 0.16 eV in a change. The barrier for electrons did worse than predicting no change, with a mean error of 1.2 eV on six junctions, whose values were derived from valence offsets and gaps, or from tunnelling fits that their authors call underestimates (Kim et al., 2017 and 2019; Cho et al., 2021). Alloys and the gaps are unchecked.", "properties": {"barrier for holes": {"bar": "missed, with too few cases, an error in a change of 0.43 eV, against a bar of 0.35 and 0.73 for predicting no change, and an error in a value of 0.58 eV, against a bar of 0.17", "least_change_taken_as_resolved": "0.75 eV"}}, "failed": {"barrier for electrons": "an error in a change of 0.83 eV, against a bar of 0.13 and 0.27 for predicting no change"}}, "warnings": "An alloy is one small ordered cell, the interfaces are undoped, and the atoms don't vibrate. Whether a layer could be grown, or would relax its strain, separate or take another structure, is untested. Each bulk layer keeps a centre of inversion, so a ferroelectric is calculated unpolarised. The superlattice's free planes can polarise. In five junctions with a titanate, barring their moves in the plane changed the r²SCAN line-up by up to 0.05 eV. Relaxed in the DFT code's r²SCAN, eleven alloys' lattice constants lay from 0.1% below to 0.8% above the interpolated ones, so an alloy's strains can be out by that much. Two B cations in equal amounts are in rock-salt order, whose gap may be far from a random alloy's. The layers share an AO plane at one interface and a BO₂ plane at the other, and the barriers are the mean of the two. Those planes leave no charge even where the cations' valences differ, so any electron gas is left out.", "definitions": "The barrier for electrons is the second layer's conduction edge less the first's, and that for holes is the first's valence edge less the second's. Of the four methods, the last is the result, and the only one that the check against measurements speaks of. The substrate only sets the lattice in the plane. Strain is positive under tension, against a lattice that in an alloy is interpolated linearly between calculated ones.", "barriers_from_the_first_layer_into_the_second_eV": {"r²SCAN": {"electrons": -0.619, "holes": -0.401}, "HSE06": {"electrons": -0.789, "holes": -0.67}, "dielectric-dependent hybrid": {"electrons": -0.867, "holes": -0.869}, "that hybrid with spin–orbit coupling": {"electrons": -1.269, "holes": -0.856}}, "calculated_alignment": "straddling (type I)", "layers": [{"material": "LaGaO₃", "is_an_ordered_model_of_an_alloy": false, "strains_along_the_cell_vectors_in_the_plane_percent": [2.34, 2.34], "principal_strains_in_the_plane_percent": [2.34, 2.34], "strain_along_the_growth_percent": -2.02, "mean_bonds_A": {"Ga–O": 2.002}, "mean_B_O_B_angles_degrees": {"in the plane": 159.7, "across the plane": 154.9}, "electronic_permittivity_r2scan": 4.65, "share_of_exact_exchange": 0.215, "orbitals_of_the_edges_r2scan": {"valence": {"O 2p": 0.936, "La 5p": 0.015, "La 5d": 0.034, "La 4f": 0.009}, "conduction": {"O 2s": 0.249, "O 2p": 0.103, "Ga 4s": 0.511, "La 5s": 0.013, "La 6s": 0.079, "La 5d": 0.04, "La 4f": 0.006}}, "gap_eV": {"r²SCAN": 4.075, "HSE06": 5.096, "dielectric-dependent hybrid": 5.473, "that hybrid with spin–orbit coupling": 5.473}, "structure_before_relaxing_A": {"symbols": ["O", "O", "O", "O", "O", "O", "O", "O", "O", "O", "O", "O", "Ga", "Ga", "Ga", "Ga", "La", "La", "La", "La"], "cell": [[5.638, 0.0, 0.0], [0.0, 5.638, 0.0], [0.0, 0.0, 7.682562]], "positions": [[1.26855, 1.55045, -0.192086], [4.08755, 1.26855, 0.192086], [1.55045, 4.36945, -0.192086], [4.36945, 4.08755, 0.192086], [0.281867, 0.0, 1.920641], [2.537133, 2.819, 1.920641], [1.26855, 1.55045, 4.033367], [4.08755, 1.26855, 3.649195], [1.55045, 4.36945, 4.033367], [4.36945, 4.08755, 3.649195], [-0.281867, 0.0, 5.761922], [3.100867, 2.819, 5.761922], [0.0, 0.0, 0.0], [2.819, 2.819, 0.0], [0.0, 0.0, 3.841281], [2.819, 2.819, 3.841281], [2.819, 0.0, 1.920641], [0.0, 2.819, 1.920641], [2.819, 0.0, 5.761922], [0.0, 2.819, 5.761922]]}, "structure_after_relaxing_A": {"symbols": ["O", "O", "O", "O", "O", "O", "O", "O", "O", "O", "O", "O", "Ga", "Ga", "Ga", "Ga", "La", "La", "La", "La"], "cell": [[5.638, 0.0, 0.0], [0.0, 5.638, 0.0], [0.0, 0.0, 7.632842]], "positions": [[1.2719, 1.553048, 7.336176], [4.0909, 1.265952, 0.296666], [1.5471, 4.372048, 7.336176], [4.3661, 4.084952, 0.296666], [0.418249, 0.076008, 1.908211], [2.400751, 2.895008, 1.908211], [1.2719, 1.553048, 4.113087], [4.0909, 1.265952, 3.519755], [1.5471, 4.372048, 4.113087], [4.3661, 4.084952, 3.519755], [5.219751, -0.076008, 5.724632], [3.237249, 2.742992, 5.724632], [0.0, -0.0, 0.0], [2.819, 2.819, 0.0], [0.0, -0.0, 3.816421], [2.819, 2.819, 3.816421], [2.848963, -0.149007, 1.908211], [-0.029963, 2.669993, 1.908211], [2.789037, 0.149007, 5.724632], [0.029963, 2.968007, 5.724632]]}}, {"material": "PbZr₀.₅Ge₀.₅O₃", "is_an_ordered_model_of_an_alloy": true, "strains_along_the_cell_vectors_in_the_plane_percent": [0.0, 0.0], "principal_strains_in_the_plane_percent": [0.0, 0.0], "strain_along_the_growth_percent": -0.23, "mean_bonds_A": {"Zr–O": 2.089, "Ge–O": 1.905}, "mean_B_O_B_angles_degrees": {"in the plane": 172.7, "across the plane": 170.4}, "electronic_permittivity_r2scan": 5.95, "share_of_exact_exchange": 0.168, "orbitals_of_the_edges_r2scan": {"valence": {"O 2p": 0.759, "Pb 6s": 0.235}, "conduction": {"O 2s": 0.16, "O 2p": 0.039, "Zr 4s": 0.006, "Zr 4d": 0.019, "Pb 6p": 0.771}}, "gap_eV": {"r²SCAN": 3.056, "HSE06": 3.637, "dielectric-dependent hybrid": 3.737, "that hybrid with spin–orbit coupling": 3.348}, "structure_before_relaxing_A": {"symbols": ["O", "O", "O", "O", "O", "O", "O", "O", "O", "O", "O", "O", "Zr", "Ge", "Ge", "Zr", "Pb", "Pb", "Pb", "Pb"], "cell": [[5.638, 0.0, 0.0], [0.0, 5.638, 0.0], [0.0, 0.0, 7.974]], "positions": [[1.26855, 1.55045, -0.199333], [4.08755, 1.26855, 0.199333], [1.55045, 4.36945, -0.199333], [4.36945, 4.08755, 0.199333], [0.281923, 0.0, 1.9935], [2.537077, 2.819, 1.9935], [1.26855, 1.55045, 4.186333], [4.08755, 1.26855, 3.787667], [1.55045, 4.36945, 4.186333], [4.36945, 4.08755, 3.787667], [-0.281923, 0.0, 5.9805], [3.100923, 2.819, 5.9805], [0.0, 0.0, 0.0], [2.819, 2.819, 0.0], [0.0, 0.0, 3.987], [2.819, 2.819, 3.987], [2.819, 0.0, 1.9935], [0.0, 2.819, 1.9935], [2.819, 0.0, 5.9805], [0.0, 2.819, 5.9805]]}, "structure_after_relaxing_A": {"symbols": ["O", "O", "O", "O", "O", "O", "O", "O", "O", "O", "O", "O", "Zr", "Ge", "Ge", "Zr", "Pb", "Pb", "Pb", "Pb"], "cell": [[5.638, 0.0, 0.0], [0.0, 5.638, 0.0], [-0.015, 0.0, 7.955923]], "positions": [[1.459928, 1.474966, 7.829796], [4.158397, 1.470294, 0.125904], [1.464603, 4.167706, 7.830018], [4.163072, 4.163034, 0.126127], [0.162769, 5e-06, 2.081981], [2.64873, 2.819005, 1.89598], [1.331897, 1.348706, 4.103866], [4.286428, 1.344034, 3.851835], [1.336572, 4.293966, 4.104088], [4.291103, 4.289294, 3.852057], [5.46023, -5e-06, 5.873942], [2.974269, 2.818995, 6.059943], [-0.0, 0.0, -0.0], [2.819, 2.819, 0.0], [-0.0075, 0.0, 3.977961], [2.8115, 2.819, 3.977961], [2.830537, -4.7e-05, 1.984617], [-0.019037, 2.818953, 1.993345], [2.792463, 4.7e-05, 5.971306], [0.004037, 2.819047, 5.962578]]}}], "superlattice": {"thicknesses_A": {"LaGaO₃": 21.0, "PbZr₀.₅Ge₀.₅O₃": 25.9}, "atoms_held": [1, 3, 6, 8, 11, 14, 17, 20, 23, 26, 29, 31, 34, 36, 39, 42, 45, 48, 51, 53, 56, 59, 63, 66, 70, 73, 76, 79, 82, 85, 89, 92, 95, 98, 102, 105, 108, 111, 115, 118], "structure_before_relaxing_A": {"symbols": ["O", "O", "O", "O", "O", "O", "O", "O", "O", "O", "O", "O", "O", "O", "O", "O", "O", "O", "O", "O", "O", "O", "O", "O", "O", "O", "O", "O", "O", "O", "O", "O", "O", "Ga", "Ga", "Ga", "Ga", "Ga", "Ga", "Ga", "Ga", "Ga", "Ga", "Ga", "La", "La", "La", "La", "La", "La", "La", "La", "La", "La", "La", "O", "O", "O", "O", "O", "O", "O", "O", "O", "O", "O", "O", "O", "O", "O", "O", "O", "O", "O", "O", "O", "O", "O", "O", "O", "O", "O", "O", "O", "O", "O", "O", "O", "O", "O", "O", "O", "O", "O", "Zr", "Zr", "Zr", "Ge", "Ge", "Ge", "Ge", "Ge", "Ge", "Ge", "Zr", "Zr", "Zr", "Pb", "Pb", "Pb", "Pb", "Pb", "Pb", "Pb", "Pb", "Pb", "Pb", "Pb", "Pb", "Pb"], "cell": [[5.638, 0.0, 0.0], [0.0, 5.638, 0.0], [-0.04875, 0.0, 46.847065]], "positions": [[1.22315, 1.553048, 46.550399], [1.2719, 1.553048, 7.336176], [1.2719, 1.553048, 14.969018], [4.0909, 1.265952, 7.929508], [4.0909, 1.265952, 15.56235], [1.49835, 4.372048, 46.550399], [1.5471, 4.372048, 7.336176], [1.5471, 4.372048, 14.969018], [4.3661, 4.084952, 7.929508], [4.3661, 4.084952, 15.56235], [0.418249, 0.076008, 1.908211], [0.418249, 0.076008, 9.541053], [0.418249, 0.076008, 17.173895], [2.400751, 2.895008, 1.908211], [2.400751, 2.895008, 9.541053], [2.400751, 2.895008, 17.173895], [1.2719, 1.553048, 4.113087], [1.2719, 1.553048, 11.745929], [1.2719, 1.553048, 19.378771], [4.0909, 1.265952, 3.519755], [4.0909, 1.265952, 11.152597], [4.0909, 1.265952, 18.785439], [1.5471, 4.372048, 4.113087], [1.5471, 4.372048, 11.745929], [1.5471, 4.372048, 19.378771], [4.3661, 4.084952, 3.519755], [4.3661, 4.084952, 11.152597], [4.3661, 4.084952, 18.785439], [5.219751, 5.561992, 5.724632], [5.219751, 5.561992, 13.357474], [3.237249, 2.742992, 5.724632], [3.237249, 2.742992, 13.357474], [3.237249, 2.742992, 20.990316], [-0.0, -0.0, -0.0], [-0.0, -0.0, 7.632842], [-0.0, -0.0, 15.265684], [2.819, 2.819, 7.632842], [2.819, 2.819, 15.265684], [-0.0, -0.0, 3.816421], [-0.0, -0.0, 11.449263], [-0.0, -0.0, 19.082105], [2.819, 2.819, 3.816421], [2.819, 2.819, 11.449263], [2.819, 2.819, 19.082105], [2.848963, 5.488993, 1.908211], [2.848963, 5.488993, 9.541053], [2.848963, 5.488993, 17.173895], [5.608037, 2.669993, 1.908211], [5.608037, 2.669993, 9.541053], [5.608037, 2.669993, 17.173895], [2.789037, 0.149007, 5.724632], [2.789037, 0.149007, 13.357474], [0.029963, 2.968007, 5.724632], [0.029963, 2.968007, 13.357474], [0.029963, 2.968007, 20.990316], [1.471178, 1.474966, 22.853169], [1.456178, 1.474966, 30.809092], [1.441178, 1.474966, 38.765015], [4.154647, 1.470294, 23.1052], [4.139647, 1.470294, 31.061123], [4.124647, 1.470294, 39.017046], [4.158397, 1.470294, 0.125904], [1.475853, 4.167706, 22.853391], [1.460853, 4.167706, 30.809314], [1.445853, 4.167706, 38.765237], [4.159322, 4.163034, 23.105423], [4.144322, 4.163034, 31.061346], [4.129322, 4.163034, 39.017269], [4.163072, 4.163034, 0.126127], [0.159019, 5e-06, 25.061277], [0.144019, 5e-06, 33.0172], [0.129019, 5e-06, 40.973123], [2.64498, 2.819005, 24.875276], [2.62998, 2.819005, 32.831199], [2.61498, 2.819005, 40.787122], [1.328147, 1.348706, 27.083162], [1.313147, 1.348706, 35.039085], [1.298147, 1.348706, 42.995008], [4.282678, 1.344034, 26.831131], [4.267678, 1.344034, 34.787054], [4.252678, 1.344034, 42.742977], [1.332822, 4.293966, 27.083384], [1.317822, 4.293966, 35.039307], [1.302822, 4.293966, 42.99523], [4.287353, 4.289294, 26.831353], [4.272353, 4.289294, 34.787276], [4.257353, 4.289294, 42.743199], [5.47148, 5.637995, 20.897315], [5.45648, 5.637995, 28.853238], [5.44148, 5.637995, 36.809161], [5.42648, 5.637995, 44.765084], [2.970519, 2.818995, 29.039239], [2.955519, 2.818995, 36.995162], [2.940519, 2.818995, 44.951085], [-0.00375, 0.0, 22.979296], [-0.01875, 0.0, 30.935219], [-0.03375, 0.0, 38.891142], [2.81525, 2.819, 22.979296], [2.80025, 2.819, 30.935219], [2.78525, 2.819, 38.891142], [2.819, 2.819, 0.0], [-0.01125, 0.0, 26.957257], [-0.02625, 0.0, 34.91318], [-0.04125, 0.0, 42.869103], [2.80775, 2.819, 26.957257], [2.79275, 2.819, 34.91318], [2.77775, 2.819, 42.869103], [2.826787, 5.637953, 24.963913], [2.811787, 5.637953, 32.919836], [2.796787, 5.637953, 40.875759], [-0.022787, 2.818953, 24.972641], [5.600213, 2.818953, 32.928564], [5.585213, 2.818953, 40.884487], [2.803713, 4.7e-05, 20.994679], [2.788713, 4.7e-05, 28.950602], [2.773713, 4.7e-05, 36.906525], [2.758713, 4.7e-05, 44.862448], [0.000287, 2.819047, 28.941874], [-0.014713, 2.819047, 36.897797], [-0.029713, 2.819047, 44.85372]]}, "structure_after_relaxing_A": {"symbols": ["O", "O", "O", "O", "O", "O", "O", "O", "O", "O", "O", "O", "O", "O", "O", "O", "O", "O", "O", "O", "O", "O", "O", "O", "O", "O", "O", "O", "O", "O", "O", "O", "O", "Ga", "Ga", "Ga", "Ga", "Ga", "Ga", "Ga", "Ga", "Ga", "Ga", "Ga", "La", "La", "La", "La", "La", "La", "La", "La", "La", "La", "La", "O", "O", "O", "O", "O", "O", "O", "O", "O", "O", "O", "O", "O", "O", "O", "O", "O", "O", "O", "O", "O", "O", "O", "O", "O", "O", "O", "O", "O", "O", "O", "O", "O", "O", "O", "O", "O", "O", "O", "Zr", "Zr", "Zr", "Ge", "Ge", "Ge", "Ge", "Ge", "Ge", "Ge", "Zr", "Zr", "Zr", "Pb", "Pb", "Pb", "Pb", "Pb", "Pb", "Pb", "Pb", "Pb", "Pb", "Pb", "Pb", "Pb"], "cell": [[5.638, 0.0, 0.0], [0.0, 5.638, 0.0], [-0.04875, 0.0, 46.847065]], "positions": [[1.36798, 1.495597, 46.730599], [1.2719, 1.553048, 7.336176], [1.261721, 1.559104, 14.96368], [4.0909, 1.265952, 7.929508], [4.08041, 1.2487, 15.557091], [1.463447, 4.248568, 46.739999], [1.5471, 4.372048, 7.336176], [1.55389, 4.378352, 14.977877], [4.3661, 4.084952, 7.929508], [4.373087, 4.079028, 15.561306], [0.31667, 0.063231, 1.864945], [0.418249, 0.076008, 9.541053], [0.404059, 0.080536, 17.167075], [2.475054, 2.860223, 1.871589], [2.400751, 2.895008, 9.541053], [2.426564, 2.874947, 17.162067], [1.248171, 1.580126, 4.049357], [1.2719, 1.553048, 11.745929], [1.23767, 1.58604, 19.331956], [4.059144, 1.249893, 3.528638], [4.0909, 1.265952, 11.152597], [4.106423, 1.289382, 18.82347], [1.572003, 4.397917, 4.048668], [1.5471, 4.372048, 11.745929], [1.511134, 4.316055, 19.291161], [4.389142, 4.060073, 3.529002], [4.3661, 4.084952, 11.152597], [4.365389, 4.067539, 18.819179], [5.232658, 5.561973, 5.712958], [5.219751, 5.561992, 13.357474], [3.223621, 2.74342, 5.719989], [3.237249, 2.742992, 13.357474], [3.179524, 2.885109, 21.072841], [0.002474, -0.104729, -0.055858], [0.0, 0.0, 7.632842], [-0.003581, 0.000788, 15.261699], [2.819, 2.819, 7.632842], [2.825804, 2.811856, 15.265861], [-0.030567, 0.005442, 3.790372], [0.0, 0.0, 11.449263], [0.008973, -0.011538, 19.065655], [2.839973, 2.835896, 3.807658], [2.819, 2.819, 11.449263], [2.804668, 2.785324, 19.0926], [2.793828, 5.559903, 1.860764], [2.848963, 5.488993, 9.541053], [2.851124, 5.474139, 17.186837], [5.622983, 2.698547, 1.867514], [5.608037, 2.669993, 9.541053], [5.626497, 2.67363, 17.171033], [2.785076, 0.158259, 5.708775], [2.789037, 0.149007, 13.357474], [0.031202, 2.975605, 5.709987], [0.029963, 2.968007, 13.357474], [0.005112, 2.909076, 20.938349], [1.446936, 1.536901, 22.743947], [1.456178, 1.474966, 30.809092], [1.459418, 1.470644, 38.788784], [4.19823, 1.526216, 23.124548], [4.139647, 1.470294, 31.061123], [4.166628, 1.519124, 39.02831], [4.142996, 1.442298, 0.263816], [1.441581, 4.143674, 22.771374], [1.460853, 4.167706, 30.809314], [1.433608, 4.160412, 38.773023], [4.176867, 4.179097, 23.178494], [4.144322, 4.163034, 31.061346], [4.094634, 4.208842, 39.011289], [4.209744, 4.170635, 0.283105], [0.183331, 0.00226, 25.081101], [0.144019, 5e-06, 33.0172], [0.115662, 0.054455, 41.001813], [2.605867, 2.822877, 24.86067], [2.62998, 2.819005, 32.831199], [2.636036, 2.880842, 40.817088], [1.340268, 1.340553, 27.112681], [1.313147, 1.348706, 35.039085], [1.279245, 1.376204, 43.03747], [4.285406, 1.354562, 26.820606], [4.267678, 1.344034, 34.787054], [4.276869, 1.374596, 42.787602], [1.316118, 4.281738, 27.100618], [1.317822, 4.293966, 35.039307], [1.328145, 4.334508, 43.032477], [4.262103, 4.316091, 26.807433], [4.272353, 4.289294, 34.787276], [4.235435, 4.327706, 42.785985], [5.392535, 5.557618, 20.981913], [5.439442, 5.634782, 28.853549], [5.44148, 5.637995, 36.809161], [5.40016, 5.746336, 44.877005], [2.972882, 2.821266, 29.035707], [2.955519, 2.818995, 36.995162], [2.963384, 2.864101, 44.994049], [0.013878, 0.04383, 23.00665], [-0.01875, 0.0, 30.935219], [-0.030806, -0.013925, 38.906637], [2.830283, 2.840487, 22.952988], [2.80025, 2.819, 30.935219], [2.789499, 2.815248, 38.90028], [2.800254, 2.791827, -0.005237], [-0.001937, 0.009792, 26.965984], [-0.02625, 0.0, 34.91318], [-0.045946, -0.026621, 42.923166], [2.799048, 2.818841, 26.951307], [2.79275, 2.819, 34.91318], [2.782351, 2.796138, 42.902769], [2.896449, 5.638349, 24.990121], [2.811787, 5.637953, 32.919836], [2.800061, 5.503986, 40.914764], [-0.022364, 2.873647, 24.966832], [5.600213, 2.818953, 32.928564], [5.580291, 2.680036, 40.917857], [2.796872, -0.006617, 20.89944], [2.798323, 0.004763, 28.955615], [2.773713, 4.7e-05, 36.906525], [2.7187, -0.126948, 44.926806], [0.010457, 2.82475, 28.95146], [-0.014713, 2.819047, 36.897797], [-0.025594, 2.567363, 44.9273]]}}, "run_times": ["r²SCAN relaxation of a strained layer in the DFT code, 4 runs (20 atoms): 24 to 118 s each on 16 vCPUs (AMD EPYC).", "r²SCAN bands and permittivity of a strained layer in the DFT code, 2 runs (20 atoms): 66 to 67 s each on 16 vCPUs (AMD EPYC).", "r²SCAN, HSE06, dielectric-dependent hybrid and spin–orbit levels of a strained layer in the DFT code, 2 runs (20 atoms): 96 to 101 s each on 16 vCPUs (AMD EPYC).", "r²SCAN relaxation of the superlattice (120 atoms): 285 s on 16 vCPUs (AMD EPYC)."]}